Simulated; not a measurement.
{"formula": "Na5Hf2F13", "space_group": "C2/m", "property": "point defect", "of": {"defect": "interstitial H"}, "method": {"name": "HSE06 supercell at one k-point, with the atoms held where r²SCAN left them after a search in PBEsol, and corrected for its size", "program": "VASP 6.6.1, with our DFT code for the band gap and the permittivities, and pydefect 0.10.1 for the correction", "known_error": "Hydrogen's levels were 0.09 eV from measured ones on average in eight semiconductors, though in wide gaps it came out deep where a shallow state is also seen."}, "notes": ["Charges from +1 to −1 were calculated, in a supercell of 60 atoms whose images lie 9.9 Å apart. There, at one mean-value k-point, away from Γ, VASP relaxed eleven defect structures with PBEsol, and then, with r²SCAN, the best at each charge that the defect held. A relaxation stops, often at its first step in the second functional, once it is predicted to gain under 4 meV more in the first or 8 meV in the second, and that gain is counted. One that runs out of steps may have up to 50 meV left. The size correction (after Kumagai and Oba) uses a static permittivity of 5.8 to 6.8 by axis.", "VASP then ran HSE06 on three of the defect's structures and on the perfect cell, with the atoms held. Those are the states that were stable in r²SCAN or might become so, and the hybrid hasn't tested any other charge. The valence-band top is the perfect cell's highest level, moved by r²SCAN's step from its k-point to the true top, and the gap of 9.0 eV is HSE06's by our DFT code. These values leave out spin–orbit coupling, which hardly changes the ground state's gap.", "Only its likeliest places were calculated, so a lower one may have been missed. Only the nearest neighbours are listed, so longer bonds may be left out.", "The remaining notes are on the crystal's structure and ground state.", "The gap of a halide in r²SCAN is typically 25 to 35% too narrow, by our tests."], "caution": "Some of these results are doubtful; see the notes after them.", "structure": {"cell": {"a": 11.526, "b": 5.476, "c": 8.376, "beta": 97.25}, "sites": [["Na", "2a", 0, 0, 0], ["Na", "4i", 0.164, 0, 0.4278], ["Na", "4i", 0.2777, 0, 0.8456], ["Hf", "4i", 0.4268, 0, 0.2558], ["F", "2d", 0, 0.5, 0.5], ["F", "8j", 0.0619, 0.2618, 0.2498], ["F", "8j", 0.1337, 0.2741, 0.9303], ["F", "8j", 0.1814, 0.2624, 0.6429]], "relaxed_in": "r²SCAN", "starting_structure": "a measured one from the Crystallography Open Database"}, "values": {"host_band_gap_eV": 9.02, "stable_charges": [1, -1], "transition_levels": [{"charges": "+1/-1", "above_valence_band_eV": 6.05, "below_conduction_band_eV": 2.97}]}, "ground_state": {"method": "r²SCAN", "program": "our DFT code", "energy_above_hull_meV_per_atom": 0, "magnetic_order": "none"}, "notes_on_the_results": {"notes": ["As the Fermi level rises through the gap, the defect's charge goes from +1 to −1. (+1/−1) lies 6.05 eV above the valence-band top and 2.97 eV below the conduction-band bottom. It takes more than one electron at once (negative U), and there the charge 0 lies 0.95 eV higher.", "Counting from the valence-band top, the study from r²SCAN's energies, in the same gap, has (+1/−1) at 5.89 eV.", "At a charge of +1, it has 2 F at 1.12 to 1.16 Å. At a charge of −1, it has 2 Hf at 2.16 to 2.22 Å, 8 F at 2.34 to 2.52 Å and 2 Na at 2.62 Å.", "HSE06 often makes so wide a gap too narrow, by a few tenths of an eV or, in the widest, by over 2 eV, so levels may lie further from one edge or both than is given, and one just inside the true gap may be missed."]}, "run_times": {"this_property": ["Our DFT code, r²SCAN single point (20 atoms, 36 k-points): 10 s on 4 vCPUs (Intel Xeon).", "Our DFT code, HSE06 single point with band energies (20 atoms, 30 k-points, bands at 2 k-points): 86 s on 16 vCPUs (Intel Xeon).", "Our DFT code, r²SCAN single point with band energies (20 atoms, 72 k-points, bands at 4 k-points): 13 s on 4 vCPUs (Intel Xeon).", "Our DFT code, r²SCAN DFPT Γ-point phonons, permittivity and Born charges with their ground state (20 atoms, 36 k-points, further k-points of its own for the field's response): 45 s on 16 vCPUs (Intel Xeon).", "pydefect, finite-size charge corrections, 13 runs: 1 to 2 s each on 4 vCPUs (AMD EPYC), summing to 20 s.", "Its runs, timed or not, include those on the perfect crystal, and the semilocal search for the defect's structures."]}}